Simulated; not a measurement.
{"formula": "FeTaO4", "space_group": "Pna2_1", "property": "orbital make-up of the electronic states", "method": {"name": "r²SCAN+U (U = 2.5 eV on Fe), with Löwdin's projections of the states", "program": "our DFT code", "known_error": "In our tests on eleven compounds of Cr to Ni, VASP's U, which acts on other orbitals than our DFT code's, gave the d states 1 to 9 points more of the valence edge, in one made the lowest empty state another band's, and moved the d states' centre up by up to 0.4 eV and the anion's p down by up to 0.6 in the five where those were compared, while another choice of orbitals often changes a share by 10 to 60% of itself."}, "notes": ["Our DFT code projects the states on free atoms' orbitals, made orthogonal by Löwdin's method, and our own script averages over energy, so counts and shares are approximate.", "A shell's centre is the mean energy of the middle 80% of its filled states, over all its element's atoms, and its marks are the means around their 10% and 90% points. Its count includes its share of the bonds, so a formally empty shell has one too.", "What a shell has below the lowest energy that is counted, as in the 2s bands of N, O and F, is left out, so its count can be short.", "Energies are from the valence-band top, and states are counted down to −12 eV. A shell may have gaps between its marks, so its centre is a mean and needn't be a level. Weight in a distant band can pull a mark far out, and the centre too.", "The U lowers the filled states of the shell that it acts on and raises the empty ones, so these figures depend on its size.", "The shares of the highest filled and the lowest empty state are means over any states that are degenerate with them. Those within 0.3 eV can differ, since a flatter band nearby can outweigh that state.", "The rest of the states lies in shells that aren't named, such as most elements' outer s, or in no orbital, as between the atoms. Most metals' empty p shells aren't projected on, so their neighbours' counts and shares take in part of that weight.", "These states are calculated without spin–orbit coupling, which would split Ta 5d.", "The remaining notes are on the crystal's structure and ground state.", "In our tests on oxides, the gap in r²SCAN with a U missed measured ones by 0.5 eV on average, and was about as often too wide as too narrow.", "r²SCAN+U can choose the wrong magnetic order, or give one to a crystal that really has none."], "structure": {"cell": {"a": 5.614, "b": 9.306, "c": 5.03}, "sites": [["Fe", "4a", 0.0749, 0.1212, 0], ["Ta", "4a", 0.087, 0.6272, 0.0189], ["O", "4a", 0.1285, 0.24, 0.342], ["O", "4a", 0.1303, 0.5094, 0.6776], ["O", "4a", 0.1383, 0.739, 0.3328], ["O", "4a", 0.1373, 0.0128, 0.6689]], "relaxed_in": "r²SCAN+U (U = 2.5 eV on Fe)", "starting_structure": "a calculated one from the Alexandria database"}, "values": {"filled_shells": {"Fe 3d": {"electrons_per_atom": 5.6, "centre_eV": -5.55, "lower_mark_eV": -6.7, "upper_mark_eV": -1.6}, "Ta 5d": {"electrons_per_atom": 2.3, "centre_eV": -4.12, "lower_mark_eV": -5.9, "upper_mark_eV": -1.7}, "O 2p": {"electrons_per_atom": 5.0, "centre_eV": -2.75, "lower_mark_eV": -5.5, "upper_mark_eV": -0.7}}, "shares_within_0.3_eV_of_the_valence_band_top_percent": {"O 2p": 79, "Fe 3d": 17, "Ta 5d": 2, "the rest": 3}, "shares_within_0.3_eV_of_the_conduction_band_bottom_percent": {"Fe 3d": 85, "O 2p": 7, "Ta 5d": 6, "the rest": 1}, "shares_of_the_highest_filled_state_percent": {"O 2p": 79, "Fe 3d": 17, "Ta 5d": 1, "the rest": 3}, "shares_of_the_lowest_empty_state_percent": {"Fe 3d": 80, "Ta 5d": 13, "O 2p": 4, "the rest": 3}}, "ground_state": {"method": "r²SCAN+U", "program": "our DFT code", "energy_above_hull_meV_per_atom": 16, "magnetic_order": "antiferromagnetic"}, "notes_on_the_results": {"notes": ["The remaining notes are on the crystal's structure and ground state.", "The crystal lies 16 meV per atom above another structure of this formula, one from the Materials Project in space group P2/c."]}, "run_times": {"this_property": ["Our DFT code, r²SCAN+U single point with density of states (24 atoms, 75 k-points, 660-point k-mesh for the density of states, spin-polarised): 5.4 min on 16 vCPUs (Intel Xeon)."]}}